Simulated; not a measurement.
{"formula": "Sr5(PO4)3F", "space_group": "P6_3/m", "property": "Seebeck coefficient against doping and temperature", "of": {"carriers": "holes"}, "method": {"name": "Boltzmann equation at a constant relaxation time, on HSE06's bands with spin–orbit coupling, as our own script fitted them to its levels and r²SCAN's", "program": "The DFT code and BoltzTraP2 26.3.1", "known_error": "In our only tests with gaps over 1 eV in r²SCAN, on three oxides and TiCoSb, whose gaps reach 2.2 eV, it fell short of all 14 measured coefficients, typically by a third. Our checks add no k-points between the lines that a note describes, so a value can occasionally be off by several times what they show, above all where many bands cross near an edge, as in a supercell."}, "notes": ["Each mass is that of one parabolic band with as many holes and the same conductivity or Seebeck coefficient.", "The values without an axis are for grains of all orientations side by side.", "While one sign of carrier conducts, the coefficient depends on how the relaxation time changes with energy, and not on its length. The second set of values has scattering in proportion to the density of states, which in doped crystals missed measurements by more, nearly always falling short, and sometimes had the wrong sign.", "Doping only moves the Fermi level in the static crystal's bands, which is crude at 10²¹ per cm³. Phonon drag and polarons are left out, and whether the crystal can be so doped or so heated isn't calculated.", "The remaining notes are on the crystal's structure and ground state.", "The gap in r²SCAN is typically 20 to 30% too narrow, by our tests."], "caution": "Some of these results are doubtful; see the notes after them.", "structure": {"cell": {"a": 9.725, "c": 7.299}, "sites": [["Sr", "4f", "1/3", "2/3", -0.0003], ["Sr", "6h", 0.0143, 0.2545, 0.25], ["P", "6h", 0.4001, 0.3679, 0.25], ["O", "6h", 0.1494, 0.6688, 0.25], ["O", "6h", 0.5362, 0.1197, 0.25], ["O", "12i", 0.0845, 0.3448, 0.5789], ["F", "2a", 0, 0, 0.25]], "relaxed_in": "r²SCAN", "starting_structure": "a measured one from the Crystallography Open Database"}, "values": {"net_doping_per_cm3": [1e+18, 1e+19, 1e+20, 1e+21], "seebeck_coefficient_microvolt_per_K": {"300 K": [750, 551, 353, 159], "600 K": [812, 614, 415, 218], "900 K": [844, 645, 447, 248]}, "seebeck_coefficient_with_scattering_by_density_of_states_microvolt_per_K": {"300 K": [729, 531, 333, 145], "600 K": [815, 616, 418, 224], "900 K": [845, 647, 448, 250]}, "seebeck_coefficient_by_axis_microvolt_per_K": {"a": {"300 K": [748, 550, 352, 162], "600 K": [822, 624, 426, null], "900 K": [860, 662, 463, 266]}, "c": {"300 K": [751, 552, 354, 157], "600 K": [805, 607, 408, 209], "900 K": [831, 633, 434, 234]}}, "conductivity_over_relaxation_time_1e18_per_ohm_m_s": {"300 K": [0.0023, 0.023, 0.22, 1.9], "600 K": [0.0013, 0.013, 0.13, 1.2], "900 K": [0.00095, 0.0094, 0.094, 0.89]}, "conductivity_over_relaxation_time_by_axis_1e18_per_ohm_m_s": {"a": {"300 K": [0.0013, 0.013, 0.13, 1.1], "600 K": [0.00079, 0.0079, 0.078, null], "900 K": [0.00061, 0.0061, 0.06, 0.58]}, "c": {"300 K": [0.0041, 0.041, 0.41, 3.5], "600 K": [0.0024, 0.024, 0.23, 2.1], "900 K": [0.0016, 0.016, 0.16, 1.5]}}, "fermi_level_below_the_valence_band_top_eV": {"300 K": [-0.18, -0.12, -0.06, 0.0], "600 K": [-0.41, -0.29, -0.17, -0.05], "900 K": [-0.66, -0.48, -0.3, -0.11]}, "conductivity_mass_in_electron_masses": {"300 K": [12, 13, 13, 15], "600 K": [21, 21, 22, 24], "900 K": [30, 30, 30, 32]}, "seebeck_mass_in_electron_masses": {"300 K": [7.3, 7.3, 7.2, 6.6], "600 K": [5.9, 5.9, 5.9, 5.6], "900 K": [5.0, 5.0, 5.0, 4.8]}, "highest_power_factor_over_relaxation_time_1e10_W_per_m_K2_s": {"300 K": 4.9, "600 K": 5.7, "900 K": 5.5}, "doping_at_that_power_factor_per_cm3": {"300 K": 7e+20, "600 K": 1e+21, "900 K": 1e+21}, "seebeck_coefficient_at_that_power_factor_microvolt_per_K": {"300 K": 190, "600 K": 218, "900 K": 248}, "gap_of_these_bands_eV": 7.13}, "ground_state": {"method": "r²SCAN", "program": "dft", "energy_above_hull_meV_per_atom": 0, "magnetic_order": "none"}, "notes_on_the_results": {"notes": ["The holes are so heavy that they may hop rather than move in bands, which the calculation assumes.", "The bands are r²SCAN's, corrected by a fit to HSE06's own levels at 32 k-points. Near the edges the fit misses a point that is left out of it by about 1 meV, on average.", "The bands have a gap of 7.13 eV, against a gap of 6.06 eV in r²SCAN with spin–orbit coupling.", "Within 0.3 eV of their top, the valence bands have maxima at a point near k = (0.21, 0.1, 0) (one valley), at Γ (one valley, 0.07 eV lower), at K (one valley, 0.08 eV lower), at Γ (one valley, 0.12 eV lower) and further off at other points. Here k is in the reciprocal axes of the conventional cell. Valleys with a barrier of under 15 meV between them count as one. Where two bands cross, the interpolation can make the crossing look like a valley.", "The sums count the calculated bands' states within 1.2 eV of the band edges, with BoltzTraP2's limit on the Fermi function's argument (fd._FD_XMAX) set to 60. For the second set, our script finds the mean squared velocity at each energy in bins of 0.005 meV, on up to eight randomly shifted k-meshes.", "BoltzTraP2 interpolated the bands from 116 k-points that symmetry leaves distinct, and misses further points near the edges by about 1 meV. The crystal's lattice planes lie up to 8.4 Å apart, so each k-point near a band edge was put on a line of 16 across the zone, at right angles to those planes. As a check, the sums were repeated with lines of half as many, with other random shifts. That changes the given tables of Seebeck coefficients and conductivities by 5% or less, with a coefficient's size taken as at least 86 μV/K and at most 500. Any that it changes by over 5%, or doesn't give, is null, as is an axis's coefficient wherever its conductivity is. So is any mass or power factor that rests on one, or itself changes by over 10%, or whose best doping isn't settled.", "The highest power factor is sought among the dopings of 10¹⁷ to 10²¹ per cm³ that give the coefficient the carriers' own sign, and leave the Fermi level within 0.5 eV of the gap. At 600 and 900 K it is still rising at one of those limits."]}, "run_times": {"this_property": ["r²SCAN+SOC single point with band energies, 4 runs (42 atoms, 36 k-points): from 36 s (bands at 3 k-points) to 97 s (bands at 39 k-points) on 16 vCPUs (AMD EPYC), summing to 3.7 min.", "Gaussian-process model of a hybrid's correction to the bands, 3 runs: 1 to 2 s each on 4 vCPUs (AMD EPYC), summing to 4 s.", "HSE06+SOC single point with band energies, 5 runs (42 atoms, 12 k-points, light settings): from 8.3 min (bands at 5 k-points) to 11 min (bands at 6 k-points) on 8 vCPUs (AMD EPYC), summing to 51 min.", "r²SCAN+SOC single point with band energies, 2 runs (42 atoms, 36 k-points, bands at 46 k-points): 1.9 min each on 16 vCPUs (Intel Xeon).", "BoltzTraP2, band interpolation and Boltzmann transport, 2 runs (42 atoms, 22 bands): 31 s (116 irreducible k-points) and 40 s (60 irreducible k-points) on 4 vCPUs (Intel Xeon).", "BoltzTraP2, band interpolation and search for valleys (42 atoms, 22 bands, 30 irreducible k-points): 4 s on 4 vCPUs (Intel Xeon).", "Together these used 8.8 vCPU-hours."]}}